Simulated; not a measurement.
{"formula": "MgF2", "space_group": "P4_2/mnm", "property": "the optical frequencies, with the atoms that move in each", "method": {"name": "lattice dynamics at Γ, starting from the crystal as relaxed in rVV10", "program": "VASP 6.6.1", "run_in": "rVV10", "as_run": ["VASP calculated the vibrations at Γ from displacements in rVV10, for the relaxed crystal."], "in_general": "The harmonic frequencies at the zone centre of the primitive cell are calculated in the ground state's own method and magnetic order, for a metal or an insulator. They leave out the longitudinal shift, anharmonicity and the rest of the zone, so they can't show that a crystal is stable. Against 15 or more crystals' measurements, r²SCAN's and HSE06's highest frequency was typically 2 or 3% off, more if soft. Our DFT code gives the force constants, or VASP the forces on displaced atoms, from which our own scripts take them. The scripts impose the crystal's symmetry and the acoustic sum rule, and find the modes."}, "notes": ["VASP calculated the vibrations at Γ from displacements in rVV10, for the relaxed crystal."], "values": {"lowest_optical_vibration_at_Γ_in_cm⁻¹": 81, "highest_vibration_at_Γ_without_the_longitudinal_shift_in_cm⁻¹": 503}, "structure": {"cell": {"a": 4.666, "c": 3.083}, "sites": [["Mg", "2a", 0, 0, 0], ["F", "4f", 0.3029, 0.3029, 0]], "relaxed_in": "rVV10", "starting_structure": "a measured one from the Crystallography Open Database"}, "notes_on_the_results": {"notes": ["Optical vibrations at Γ in cm⁻¹, each with the element that has the largest share of its kinetic energy: 81 (100% F), 198 (56% Mg), 234 (×2, 71% F), 285 (×2, 100% F), 287 (100% F), 390 (61% Mg), 400 (100% F), 403 (×2, 98% Mg), 415 (56% F), 444 (×2, 66% F), 503 (100% F). In a polar crystal these are the transverse frequencies.", "Each element's frequency in cm⁻¹, if one of its atoms moved in every primitive cell, all in step, with the other atoms held, as a root mean square over sites and directions: Mg 335 and F 314. That leaves out the forces between an atom and its own copies, the nearest 3.1 Å away, so an atom that moved alone could be far faster. The root mean square of all the frequencies at Γ, with the three acoustic ones as zero, is 321 cm⁻¹."]}, "run_times": {"this_calculation": ["VASP, rVV10 forces in one displaced cell for Γ phonons, 8 runs (6 atoms, 128 k-points): 25 to 45 s each on 16 vCPUs, summing to 4.5 min."]}}